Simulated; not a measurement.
{"formula": "Pd2HfAl", "space_group": "Fm-3m", "property": "sound speeds, the Debye temperature, and rough estimates of the thermal conductivity", "method": {"name": "Christoffel's equation for sound, starting from the crystal as relaxed in MS2", "program": "VASP 6.6.1", "run_in": "MS2", "by_quantity": ["Debye temperature, longitudinal speed of sound, transverse speed of sound: MS2, from the elastic constants"], "in_general": "The elastic constants, from strained cells in the ground state's own method, give the speeds and the Debye temperature. Cahill's model gives the conductivity of a glass, and Slack's formula a rough one for the crystal, with no scattering calculated and the anharmonicity guessed from Poisson's ratio. In our test on 51 measured crystals, with r²SCAN's elastic constants, Slack's was typically off by a factor of 2.6, either way. The ground state's own program gives the stresses. Our own scripts fit the elastic constants to them, and apply the published formulas."}, "caution": "Some of these results are doubtful; see the notes after them.", "values": {"longitudinal_sound_speed_of_a_polycrystal_in_km/s": 4.38, "shear_sound_speed_of_a_polycrystal_in_km/s": 1.53, "Debye_mean_of_the_sound_speeds_in_km/s": 1.74, "highest_sound_speed_in_any_direction_in_km/s": 4.47, "lowest_sound_speed_in_any_direction_in_km/s": 1.29, "acoustic_impedance_of_a_polycrystal_in_MRayl": 47.5, "Debye_temperature_from_the_elastic_constants_in_K": 205, "least_lattice_thermal_conductivity_at_300_K_by_Cahill's_model_in_W/(m_K)": 0.6, "lattice_thermal_conductivity_at_300_K_by_Slack's_formula_in_W/(m_K)": null}, "structure": {"cell": {"a": 6.353}, "sites": [["Pd", "8c", 0.25, 0.25, 0.25], ["Hf", "4a", 0, 0, 0], ["Al", "4b", 0.5, 0.5, 0.5]], "relaxed_in": "MS2", "starting_structure": "a calculated one from the Materials Project"}, "notes_on_the_results": {"notes": ["Sound, from the elastic constants by VASP's MS2: in a polycrystal 4.38 km/s lengthwise and 1.53 in shear, from a bulk modulus of 174 GPa, a shear modulus of 25.4 GPa and a density of 10.83 g/cm³. Its acoustic impedance is 47.5 MRayl.", "The three waves' speeds in km/s are 4.28, 1.72 and 1.72 along a. Over all directions they range from 1.29 to 4.47.", "Debye temperature: 205 K, from a mean speed of 1.74 km/s, which is over the single crystal's directions and weights the slowest waves most.", "Cahill's model gives 0.60 W/(m K) at 300 K for the conductivity that its lattice would have as a glass, which is roughly the least that it could have.", "In MS2 it is a metal, whose electrons carry and scatter heat, so Slack's estimate is left out.", "A strain moves atoms by up to 0.06 Å, so a constant may depend on the strain's size."]}, "run_times": {"this_calculation": ["The learned potential PET-OMat, finite-difference Hessian to precondition DFT's relaxation, 3 runs (4 atoms): 1 to 12 s each on 4 vCPUs (AMD EPYC), summing to 25 s.", "VASP, MS2 relaxation in a fixed cell for the elastic constants, 3 runs (4 atoms, 17×17×17 k-mesh): from 1.8 min (1 step) to 28 min (5 steps) on 16 vCPUs, summing to 50 min.", "VASP, MS2 single point for the elastic constants (4 atoms, 17×17×17 k-mesh): 4.2 min on 4 vCPUs (AMD EPYC).", "Together these used 14 vCPU-hours."]}}